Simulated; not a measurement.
{"formula": "Rh5Al6", "space_group": "Immm", "property": "plasma frequency and Fermi velocity", "method": {"name": "r²SCAN", "program": "The DFT code and BoltzTraP2 26.3.1", "known_error": "In our tests on 28 metals, its plasma frequencies missed the measured ones by 13% in the median and were mostly too high, most of all in the magnets Fe and FeSn, at 1.7 and 2.6 times the measured."}, "notes": ["BoltzTraP2 interpolated the bands from 578 irreducible k-points. The sums over the Fermi surface are at 300 K, without spin–orbit coupling. The plasma frequency is Drude's, unscreened. All electrons are taken to have one mean free path λ, which isn't calculated. Correlations that make electrons heavier are left out."], "values": {"plasma_frequency_eV": 4.33, "rms_fermi_velocity_1e5_m_per_s": 5.78, "resistivity_times_mean_free_path_1e-16_ohm_m2": 17.9, "lowest_plasma_frequency_eV": 3.23, "highest_plasma_frequency_eV": 5.56, "resistivity_times_mean_free_path_along_best_axis_1e-16_ohm_m2": 10.4, "resistivity_times_mean_free_path_along_worst_axis_1e-16_ohm_m2": 30.3}, "structure": {"cell": {"a": 4.212, "b": 5.816, "c": 12.64}, "sites": [["Rh", "2a", 0, 0, 0], ["Rh", "4i", 0, 0, 0.3292], ["Rh", "4j", 0.5, 0, 0.1619], ["Al", "4h", 0, 0.2344, 0.5], ["Al", "8l", 0, 0.2576, 0.1632]], "relaxed_in": "r²SCAN", "starting_structure": "a calculated one from the Alexandria database"}, "ground_state": {"method": "r²SCAN", "program": "dft", "energy_above_hull_meV_per_atom": 24, "magnetic_order": "none"}, "notes_on_the_results": {"notes": ["The plasma frequency is 5.56 eV along a, 3.86 along c and 3.23 along b, with a root mean square of 4.33.", "The resistivity times λ is 10.4 × 10⁻¹⁶ Ω m² along a, 25.7 along c and 30.3 along b, with a harmonic mean of 17.9."]}, "run_times": {"this_property": ["r²SCAN single point with band energies, 5 runs (11 atoms, 320 k-points): from 7 s (bands at 93 k-points) to 18 s (bands at 578 k-points) on 16 vCPUs, summing to 55 s.", "BoltzTraP2, band interpolation and Boltzmann transport, 3 runs (11 atoms, 5 bands): from 7 s (93 irreducible k-points) to 13 s (578 irreducible k-points) on 4 vCPUs (AMD EPYC), summing to 27 s.", "Together these used 16 vCPU-minutes."]}}